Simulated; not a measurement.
{"series": "Sn on Pb's site in different crystals", "what_changes": "the host, in order of its band gap", "about": "These values are gathered from the members' own records, and the series may have further members that aren't given here. A pair of members is compared in the methods that have both. The methods disagree on it if two put it in opposite orders, each by more than any stated margin, and it's otherwise too close to tell if one is within that margin. Signs are counted likewise. A percentage is null where the mean size is within the margin. Agreement between methods doesn't show that they're right.", "quantities": [{"quantity": "the donor level, at which it stops being positive, in eV below the conduction-band bottom", "methods_and_checks": ["Each member is one guest atom in a supercell at one k-point, corrected for the cell's size, and usually by a larger cell in r²SCAN, which in narrow gaps has four. With VASP its structures were searched for in PBEsol and relaxed in r²SCAN, with rVV10 where that is named. The hybrids HSE06 and DD-RSH-CAM, in our DFT code, start mainly from those and from each other's, and r²SCAN's levels are set against HSE06's band edges, so the three aren't independent. Spin–orbit coupling is left out. Where an element has several sites, members may be on different ones. A value that isn't settled is left out, and the members' own records have further doubts. On 104 measured levels r²SCAN was 14% of the gap off on average, which passed our mark. It missed on 3d metals on a site and in Ge. On 105 measured levels HSE06 was 13% of the gap off on average, which passed our mark. It missed on 3d metals on a site, on interstitials and in Ge. On 98 measured levels DD-RSH-CAM was 16% of the gap off on average, which passed our mark. It missed on 3d metals on a site, on interstitials, in Ge, on single acceptors, on interstitial hydrogen and on 3d metals. The tests of the method as it's run here weren't blind: the calculation, and our rules for which values count, were refined after results on those cases had been seen, though nothing was fitted to them. In earlier blind tests against measurement, all three passed our mark on hydrogen and missed it on single donors, and r²SCAN passed it on 3d metals and missed it on single acceptors. A level in the gap is never negative, so the tally of signs says nothing here."], "members": [{"member": "PbSe (Fm-3m)", "note": "None was found in each method."}, {"member": "PbS (Fm-3m)", "note": "It is (+2/0) in each method.", "r²SCAN+rVV10": 0.71, "HSE06": 0.71, "DD-RSH-CAM": 0.58}, {"member": "PbTiO3 (P4mm)", "note": "It is (+2/0) in each method.", "r²SCAN": 2.02, "HSE06": 2.09, "DD-RSH-CAM": 2.57}, {"member": "Pb2ZrTiO6 (R3m)", "note": "It is (+2/0) in each method.", "r²SCAN": 2.53, "HSE06": 2.62, "DD-RSH-CAM": 2.88}, {"member": "PbZrO3 (Pbam)", "note": "It is (+2/0) in each method. The host is probably unstable at 0 K.", "r²SCAN": 2.47, "HSE06": 2.55, "DD-RSH-CAM": 2.73}], "agreement": {"margin": 0.05, "all methods": {"on_each_member's_sign": {"agree": 4, "disagree": 0}, "on_each_pair's_order": {"agree": 6, "disagree": 0}}, "DD-RSH-CAM against HSE06": {"on_each_member's_sign": {"agree": 4, "disagree": 0}, "on_each_pair's_order": {"agree": 6, "disagree": 0}, "mean_difference": 0.197, "mean_absolute_difference_as_percent_of_the_mean_size": 13.2, "mean_absolute_difference_in_changes_between_members_as_percent_of_their_mean_size": 30.9}, "r²SCAN against HSE06": {"on_each_member's_sign": {"agree": 3, "disagree": 0}, "on_each_pair's_order": {"agree": 3, "disagree": 0}, "mean_difference": -0.08, "mean_absolute_difference_as_percent_of_the_mean_size": 3.3, "mean_absolute_difference_in_changes_between_members_as_percent_of_their_mean_size": 3.8}}}, {"quantity": "formation energy from the elements at 0 K, with the Fermi level in mid-gap, in eV", "methods_and_checks": ["The guest comes from its element at 0 K, and any atom that it replaces returns to its own, so no compound limits their chemical potentials. The Fermi level is in the middle of HSE06's gap, and each method has its own lowest charge there. The elements have r²SCAN's structures and magnetic orders in each method, but for weak moments and moves worth under 0.05 eV, and any change that r²SCAN found in a larger supercell is added in each. Unless it's noted otherwise, the r²SCAN and rev-vdW-DF2 values are VASP's, shifted by our DFT code's difference from it on single points in r²SCAN. The HSE06 value comes from the same code and supercells as its levels, with no dispersion forces. The rev-vdW-DF2 value comes from single points in VASP on r²SCAN's structures and spins, at each charge within 0.5 eV of the lowest in r²SCAN. HSE06's and rev-vdW-DF2's formation energies haven't been checked against measurements."], "members": [{"member": "PbSe (Fm-3m)", "r²SCAN+rVV10": 0.5, "HSE06": 0.43, "rev-vdW-DF2": 0.19}, {"member": "PbS (Fm-3m)", "r²SCAN+rVV10": 0.52, "HSE06": 0.44, "rev-vdW-DF2": 0.2}, {"member": "PbTiO3 (P4mm)", "r²SCAN": 0.34, "HSE06": 0.18, "rev-vdW-DF2": 0.05}, {"member": "Pb2ZrTiO6 (R3m)", "r²SCAN": 0.32, "HSE06": 0.15, "rev-vdW-DF2": 0.08}, {"member": "PbZrO3 (Pbam)", "note": "The host is probably unstable at 0 K.", "r²SCAN": 0.27, "HSE06": 0.12, "rev-vdW-DF2": 0.06}], "agreement": {"margin": 0.1, "all methods": {"on_each_member's_sign": {"agree": 2, "disagree": 0, "too_close_to_tell": 3}, "on_each_pair's_order": {"agree": 6, "disagree": 0, "too_close_to_tell": 4}}, "rev-vdW-DF2 against HSE06": {"on_each_member's_sign": {"agree": 2, "disagree": 0, "too_close_to_tell": 3}, "on_each_pair's_order": {"agree": 6, "disagree": 0, "too_close_to_tell": 4}, "mean_difference": -0.148, "mean_absolute_difference_as_percent_of_the_mean_size": 56.1, "mean_absolute_difference_in_changes_between_members_as_percent_of_their_mean_size": 57.6}, "r²SCAN against HSE06": {"on_each_member's_sign": {"agree": 3, "disagree": 0}, "on_each_pair's_order": {"agree": 0, "disagree": 0, "too_close_to_tell": 3}, "mean_difference": 0.16, "mean_absolute_difference_as_percent_of_the_mean_size": 106.7, "mean_absolute_difference_in_changes_between_members_as_percent_of_their_mean_size": null}, "r²SCAN+rVV10 against HSE06": {"on_each_member's_sign": {"agree": 2, "disagree": 0}, "on_each_pair's_order": {"agree": 0, "disagree": 0, "too_close_to_tell": 1}, "mean_difference": 0.075, "mean_absolute_difference_as_percent_of_the_mean_size": 17.2, "mean_absolute_difference_in_changes_between_members_as_percent_of_their_mean_size": null}}}]}